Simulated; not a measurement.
{"formula": "LaRhO3", "space_group": "Pnma", "property": "point defect", "of": {"defect": "Hf on La's site"}, "method": {"name": "r²SCAN supercell at one k-point, searched from several starting structures in PBEsol, relaxed in VASP, given its energies by single points in our DFT code, corrected for its size, and set against HSE06's band edges", "program": "VASP 6.6.1 for the supercells' structures, with our DFT code for their energies, our DFT code for the band edges and the permittivity, and pydefect 0.10.1 for the correction", "known_error": "Twenty donors' levels were 0.15 eV from measured ones on average, but the seven deeper than 0.1 eV were 0.4 off and the worst 1.4; formation energies were 0.5 eV off for Schottky and Frenkel pairs, nearly all in halides, and a like calculation of neutral oxygen vacancies was 0.8 eV off. All those tests but the oxygen vacancies' had VASP's energies for the supercells, and not our DFT code's. The cells weren't relaxed again in our DFT code, which would usually change the energies only slightly."}, "notes": ["Charges from +1 to −1 were calculated, in a supercell of 80 atoms whose images lie 11.0 Å apart. There, at one mean-value k-point, away from Γ, VASP relaxed ten defect structures with PBEsol, and then, with r²SCAN, the best at each charge that the defect held. A relaxation stops, often at its first step in the second functional, once it is predicted to gain under 4 meV more in the first or 8 meV in the second, and that gain is counted. One that runs out of steps may have up to 50 meV left. The size correction (after Kumagai and Oba) uses a static permittivity of 21 to 22 by axis.", "O₂ is taken as no richer than at 1000 K and 1 bar, and all else is at 0 K.", "Only the nearest neighbours are listed, so longer bonds may be left out.", "Spin–orbit coupling is left out, though it is strong in the 5d shell of Hf, so any level or spin that involves that shell is less sure."], "caution": "Some of these results are doubtful; see the notes after them.", "structure": {"cell": {"a": 5.751, "b": 7.904, "c": 5.516}, "sites": [["La", "4c", 0.0616, 0.25, 0.4843], ["Rh", "4a", 0, 0, 0], ["O", "4c", 0.4759, 0.25, 0.5966], ["O", "8d", 0.2004, 0.5493, 0.6951]], "relaxed_in": "r²SCAN", "starting_structure": "a measured one from the Crystallography Open Database"}, "values": {"host_band_gap_eV": 2.13, "stable_charges": [1, 0], "further_charges_may_be_stable": true, "transition_levels": [{"charges": "+1/0", "above_valence_band_eV": null, "below_conduction_band_eV": null}], "formation_energy_with_fermi_level_at_valence_band_top_eV": {"+1": 0.06, "0": null}, "formation_energy_with_fermi_level_in_mid_gap_eV": 1.13, "growth_for_these_energies": {"favours_the_defect": "most", "chemical_potentials_from_elements_at_0_K_eV": {"Hf": -8.47, "La": -7.48}, "in_equilibrium_with": ["elemental Rh", "solid Rh₂O₃ from the Materials Project", "solid La₂Hf₂O₇ from the Materials Project"]}}, "ground_state": {"method": "r²SCAN", "program": "our DFT code", "energy_above_hull_meV_per_atom": 0, "magnetic_order": "none"}, "notes_on_the_results": {"notes": ["Aligned by the mean electrostatic potential, HSE06's valence-band top lies 1.00 eV below r²SCAN's, and its conduction-band bottom 0.32 eV above r²SCAN's, whose gap is 0.81 eV with the supercell's settings. Unless it is said below, a deep level stays put while those edges move, so its depth changes by that edge's shift.", "The formation energies and levels are from single points in our DFT code with r²SCAN, at the same k-point, on the structures that VASP relaxed: the perfect cell's and the defect's at a charge of +1. The elements' energies are our DFT code's too, as the chemical potentials are. The structures, the spins, the orbitals that decide which states count, the trapped electron's binding and the band masses are VASP's. So are r²SCAN's own gap and band edges above.", "The level (+1/0) isn't settled: at a charge of 0, the search for a trapped electron found only one that has at most a quarter of its orbital on any one atom, and whose depth this method can't give. It isn't known whether the defect can turn negative.", "At a charge of +1, it has 8 O at 2.12 to 2.66 Å, where La had 8 O at 2.36 to 2.75 Å.", "Where Hf has a partly filled d or f shell, its levels are less sure, since r²SCAN misplaces such a shell. At a charge of −1 the extra electrons spread widely from each of the search's usual starting structures that settled in PBEsol, whose conduction band lies too low. A DX centre isn't ruled out.", "These further numbers aren't settled. At a charge of 0 the search for a trapped electron found one that is bound by 0.14 eV, but only 24% of it lies on its leading atom. The distortion that traps the electron costs 0.22 eV, so that its light would peak at 1.77 eV.", "These numbers aren't settled, and are only for information. With the Fermi level at the valence-band top, the formation energy came out at 2.11 eV or less at a charge of 0. A bound isn't a run's energy, but that of the next charge with a weakly bound carrier added.", "The remaining notes are on the crystal's structure and ground state.", "Learned potentials relaxed some other structures of this formula and put them higher, and DFT didn't calculate them, so one may still be lower.", "In our tests on compounds of Rh, Ir, Pd, Pt or Au with oxygen or a halogen, so narrow a gap in r²SCAN was typically 45 to 65% narrower than HSE06's, which may itself be too wide."]}, "run_times": {"this_property": ["Our DFT code, r²SCAN single point, 3 runs: from 9 s (20 atoms, 36 k-points) to 69 s (80 atoms, 1 k-point) on 4 vCPUs, summing to 2.4 min.", "Our DFT code, HSE06 single point with band energies (20 atoms, 64 k-points, bands at 1 k-point): 3.4 min on 16 vCPUs (AMD EPYC).", "Our DFT code, r²SCAN single point with band energies (20 atoms, 90 k-points, bands at 4 k-points): 16 s on 4 vCPUs (AMD EPYC).", "Our DFT code, r²SCAN DFPT Γ-point phonons, permittivity and Born charges with their ground state (20 atoms, 96 k-points, further k-points of its own for the field's response): 2.0 min on 16 vCPUs (AMD EPYC).", "pydefect, finite-size charge corrections, 16 runs: 2 to 3 s each on 4 vCPUs (AMD EPYC), summing to 38 s.", "Its runs, timed or not, include those on the perfect crystal, and any on an element, but not those behind its hull of competing phases."]}}